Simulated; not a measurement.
{"material": "amorphous SiO₂/largely crystalline HfO₂ with an oxide layer of 50% Li and 50% Sr", "family": "dipole layers between amorphous silica and largely crystalline hafnia", "design": {"dopant": "Sr", "codopant": "Li", "share": 50}, "added_cations_1e14_per_cm2": {"Li": 3.63, "Sr": 3.63}, "method": "Learned potentials made this structure. NEP89 quenched the two films, and PET-MAD relaxed them, and then, with every mass set to 25 u, melted the middle of the stack at 5000 K, held it at 3200 K for 4.5 ps, cooled it to 1400 K in 9 ps and then to 100 K, and relaxed it. r²SCAN at 500 eV (PAW, Γ point, dipole correction) then relaxed it for up to 12 steps, towards 0.12 eV/Å. Atoms tagged 0 stayed where the potentials put them, and those tagged 2 moved as one body. The undoped stacks' and crystalline oxides' values were calculated beforehand in the DFT code, with the same PAW files. A threshold shift is the vacuum step of a blank, which is the same stack with a layer of HfO₂, less this stack's.", "check_against_measurements": "This method missed its check: for six elements, differences between mean shifts were 0.32 V off, where 0.25 was allowed and predicting no change gives 0.44. That supports a large change's direction, and not its size. The other quantities are unchecked. No measured shift was compared for Li. Measured with Sr alone, in other stacks: the most negative of five caps of unknown dose (Kirsch et al., Applied Physics Letters, 2008), whose shifts were 0.25 to 0.6 V in size (Sivasubramani et al., VLSI Symposium 2007).", "limits": "There is no silicon channel, gate metal or fixed charge, and the layer was put at the interface by hand. The potentials have no explicit long-range electrostatics. PET-MAD's energies favour large dipoles more than r²SCAN's do, so it probably exaggerates differences between layers. The slab's free faces can set its gap. The melt's height is fixed by an assumed volume for each oxide, which the added thickness mostly repeats.", "note": "This is one small glass. Its step scatters from glass to glass by 0.6 to 1.2 V, depending on the layer, so only the mean of many is a prediction. A state's shares are as the DFT code divides it among the atoms, and another division would give other shares.", "zero_of_the_shifts": "The blank only adds HfO₂ to HfO₂, which should shift nothing, yet its vacuum step lies 0.26 ± 0.05 V from that of the stack with no layer, for an unknown cause. So the zero of these shifts is unsure by about that much, and those from the blank were mostly more negative than the measured ones.", "threshold_shift_of_all_cells_V": {"mean": -0.884, "standard_error": 0.082, "cells": 128, "mean_from_the_stack_with_no_layer": -0.619}, "r2SCAN": {"vacuum_step_hafnia_less_silica_eV": -1.724, "slab_gap_eV": 2.298, "highest_filled_state_shares": {"O": 0.93, "Si": 0.04, "Hf": 0.0, "Li": 0.04, "Sr": 0.0}, "lowest_empty_state_shares": {"O": 0.39, "Si": 0.0, "Hf": 0.57, "Li": 0.0, "Sr": 0.04}, "threshold_shift_V": 0.726, "largest_force_left_eV_per_angstrom": 0.103, "dopants": {"Li": {"effective_coordination_number": 2.45, "oxygen_bond_angstrom": 1.89, "share_of_its_oxygens_on_Si": 0.6, "share_of_its_oxygens_on_Hf": 0.5}, "Sr": {"effective_coordination_number": 5.6, "oxygen_bond_angstrom": 2.535, "share_of_its_oxygens_on_Si": 0.3, "share_of_its_oxygens_on_Hf": 0.7}}, "Si_O_Si_bridges": 46, "oxygens_on_one_Si": 5, "O_O_bonds": 0}, "structure_from_the_learned_potentials": {"cell_angstrom": [10.5, 10.5, 28.0], "elements": "O O Si Si Si Si O Si O O O Si O O O O O O O O Si Si Si Si O O O O O O O Si O O O O O O Si O Si O O O Si Si Si Si O O Si Si Si O O O Si O O O O O O Si Si Si O O O O O O Hf O O O Hf O Hf O O Hf Hf O Hf O O O O Hf O Hf Hf O O O O O O O O O O O O O O O O Hf O O Hf Hf O Hf O O O O Hf Hf Hf O Hf Hf Hf Hf O O O O O O Hf O O O O Hf Hf O O Hf Li Li O O Sr O Li O O O Sr Sr Li Sr", "tags": "01000011111001110101001001000010001001101101101111101111101100010011000011211122222122212221112211222121211111121222211212121221121122211211212111111111111111", "positions_angstrom": [[1.488, 1.186, 6.861], [3.872, 1.444, 9.952], [5.208, 3.607, 6.205], [2.001, 6.512, 8.426], [0.108, 1.765, 7.556], [2.524, 10.424, 6.635], [10.49, 6.248, 14.043], [5.607, 1.342, 13.034], [3.141, 3.612, 11.406], [3.882, 1.518, 12.778], [5.451, 10.254, 12.567], [10.142, 4.735, 7.856], [2.964, 9.984, 8.154], [9.96, 0.617, 11.71], [4.878, 9.53, 10.049], [5.871, 2.504, 11.868], [0.076, 7.246, 5.062], [7.59, 8.621, 14.097], [6.92, 10.474, 6.074], [6.062, 7.902, 11.856], [5.449, 0.636, 6.408], [6.545, 5.991, 6.347], [4.11, 4.97, 11.605], [3.738, 6.014, 6.07], [5.057, 3.62, 7.822], [6.679, 3.709, 9.645], [7.717, 6.801, 5.591], [5.443, 2.107, 5.728], [2.614, 6.814, 5.238], [1.752, 9.341, 5.704], [2.251, 7.255, 9.834], [5.653, 4.68, 8.885], [9.348, 0.839, 7.047], [1.266, 7.563, 7.43], [7.904, 9.558, 11.497], [9.539, 5.99, 7.035], [3.376, 6.123, 7.655], [3.398, 8.57, 11.944], [9.551, 4.335, 10.807], [9.103, 8.836, 6.177], [4.938, 9.059, 11.62], [0.292, 1.532, 9.166], [10.342, 3.314, 7.075], [8.196, 3.992, 11.634], [7.118, 2.954, 10.958], [9.23, 7.217, 5.991], [3.301, 2.009, 11.349], [7.532, 8.328, 12.568], [4.676, 5.264, 10.074], [9.281, 4.474, 9.229], [0.358, 1.575, 10.765], [4.172, 0.146, 9.033], [2.328, 7.427, 11.43], [0.071, 3.114, 11.165], [10.396, 5.518, 11.498], [0.901, 7.799, 12.11], [10.177, 6.76, 12.56], [7.96, 9.428, 8.271], [1.825, 1.288, 11.394], [7.893, 1.57, 10.588], [6.523, 4.466, 5.779], [3.907, 4.44, 5.642], [3.986, 0.092, 5.888], [8.336, 0.574, 11.809], [1.427, 7.761, 5.813], [8.323, 10.082, 6.845], [5.081, 4.983, 12.821], [2.849, 6.009, 12.031], [5.176, 6.732, 5.88], [1.083, 5.178, 8.466], [6.45, 5.825, 7.998], [5.37, 0.556, 8.027], [7.372, 1.516, 18.675], [6.657, 4.977, 15.996], [7.518, 4.258, 21.116], [9.145, 5.644, 19.19], [5.691, 9.388, 17.588], [1.394, 8.718, 15.937], [7.519, 8.039, 22.495], [0.524, 6.792, 20.913], [4.019, 4.264, 21.125], [5.769, 5.374, 21.399], [4.017, 8.042, 22.501], [0.883, 0.498, 17.195], [5.769, 0.13, 21.407], [0.519, 4.263, 21.125], [9.268, 1.493, 22.888], [4.051, 8.234, 17.098], [2.268, 1.498, 22.895], [4.018, 2.794, 22.519], [5.769, 1.495, 22.885], [0.417, 6.854, 18.82], [7.565, 7.128, 18.842], [2.276, 5.577, 19.293], [2.269, 9.19, 22.932], [2.268, 3.942, 22.938], [3.919, 5.569, 17.299], [2.328, 2.859, 18.976], [9.265, 3.938, 22.937], [0.521, 9.517, 21.115], [4.011, 1.545, 20.932], [5.937, 5.618, 19.047], [2.267, 6.748, 22.878], [0.791, 5.871, 17.137], [7.517, 1.54, 20.93], [7.104, 7.984, 17.102], [9.258, 0.904, 19.19], [5.776, 2.817, 18.959], [5.683, 8.151, 19.192], [5.612, 4.306, 17.469], [9.266, 2.938, 14.91], [4.007, 6.793, 20.914], [2.351, 9.538, 17.408], [0.52, 8.04, 22.5], [5.771, 9.186, 22.927], [2.269, 0.136, 21.413], [7.519, 9.513, 21.109], [9.251, 0.427, 15.372], [9.394, 8.086, 18.456], [4.017, 9.517, 21.115], [4.03, 1.703, 18.736], [0.518, 2.793, 22.52], [2.205, 4.296, 17.452], [9.27, 6.743, 22.867], [0.682, 1.62, 18.844], [9.269, 5.374, 21.399], [2.268, 5.38, 21.404], [3.942, 6.961, 18.774], [5.773, 0.276, 19.237], [5.772, 3.94, 22.938], [7.052, 0.34, 16.967], [4.017, 3.025, 17.091], [5.767, 6.746, 22.866], [0.52, 1.545, 20.932], [7.518, 2.791, 22.516], [2.29, 0.325, 19.291], [1.622, 1.725, 14.382], [9.267, 9.183, 22.925], [2.214, 4.245, 15.449], [7.664, 1.633, 15.358], [9.27, 0.13, 21.408], [4.028, 0.268, 17.266], [7.517, 6.787, 20.911], [0.232, 1.721, 15.68], [6.141, 5.152, 14.233], [7.069, 9.196, 9.672], [7.571, 1.119, 13.142], [8.683, 7.225, 12.183], [9.213, 8.657, 15.912], [5.716, 1.773, 14.596], [2.236, 0.467, 13.247], [2.122, 8.085, 18.8], [7.638, 2.799, 17.126], [0.35, 3.037, 17.344], [9.112, 4.724, 16.46], [2.351, 6.73, 15.222], [3.476, 2.569, 15.228], [1.172, 3.969, 13.336]]}, "structure_after_r2SCAN": {"cell_angstrom": [10.5, 10.5, 28.0], "elements": "O O Si Si Si Si O Si O O O Si O O O O O O O O Si Si Si Si O O O O O O O Si O O O O O O Si O Si O O O Si Si Si Si O O Si Si Si O O O Si O O O O O O Si Si Si O O O O O O Hf O O O Hf O Hf O O Hf Hf O Hf O O O O Hf O Hf Hf O O O O O O O O O O O O O O O O Hf O O Hf Hf O Hf O O O O Hf Hf Hf O Hf Hf Hf Hf O O O O O O Hf O O O O Hf Hf O O Hf Li Li O O Sr O Li O O O Sr Sr Li Sr", "tags": "01000011111001110101001001000010001001101101101111101111101100010011000011211122222122212221112211222121211111121222211212121221121122211211212111111111111111", "positions_angstrom": [[1.488, 1.186, 6.861], [3.862, 1.459, 9.914], [5.208, 3.607, 6.205], [2.001, 6.512, 8.426], [0.108, 1.765, 7.556], [2.524, 10.424, 6.635], [10.367, 6.217, 13.958], [5.568, 1.288, 12.942], [3.09, 3.598, 11.366], [3.856, 1.478, 12.709], [5.397, 10.181, 12.563], [10.142, 4.735, 7.856], [2.964, 9.984, 8.154], [9.917, 0.516, 11.624], [4.844, 9.516, 10.033], [5.835, 2.439, 11.771], [0.076, 7.246, 5.062], [7.543, 8.523, 13.946], [6.92, 10.474, 6.074], [5.988, 7.83, 11.761], [5.449, 0.636, 6.408], [6.545, 5.991, 6.347], [4.075, 4.941, 11.577], [3.738, 6.014, 6.07], [5.057, 3.62, 7.822], [6.687, 3.722, 9.626], [7.717, 6.801, 5.591], [5.443, 2.107, 5.728], [2.614, 6.814, 5.238], [1.752, 9.341, 5.704], [2.263, 7.253, 9.824], [5.653, 4.68, 8.885], [9.348, 0.839, 7.047], [1.266, 7.563, 7.43], [7.81, 9.501, 11.352], [9.539, 5.99, 7.035], [3.376, 6.123, 7.655], [3.343, 8.558, 11.931], [9.513, 4.282, 10.767], [9.103, 8.836, 6.177], [4.887, 9.016, 11.591], [0.289, 1.487, 9.14], [10.342, 3.314, 7.075], [8.17, 3.946, 11.615], [7.103, 2.914, 10.909], [9.23, 7.217, 5.991], [3.261, 1.996, 11.302], [7.48, 8.257, 12.414], [4.649, 5.25, 10.059], [9.251, 4.455, 9.198], [0.325, 1.508, 10.727], [4.172, 0.146, 9.033], [2.292, 7.402, 11.416], [0.006, 3.04, 11.12], [10.386, 5.456, 11.438], [0.848, 7.755, 12.056], [10.113, 6.716, 12.464], [7.96, 9.428, 8.271], [1.8, 1.247, 11.338], [7.884, 1.55, 10.48], [6.523, 4.466, 5.779], [3.907, 4.44, 5.642], [3.986, 0.092, 5.888], [8.29, 0.502, 11.664], [1.427, 7.761, 5.813], [8.323, 10.082, 6.845], [5.048, 4.925, 12.787], [2.822, 5.991, 12.027], [5.176, 6.732, 5.88], [1.083, 5.178, 8.466], [6.45, 5.825, 7.998], [5.37, 0.556, 8.027], [7.333, 1.386, 18.426], [6.668, 4.964, 15.866], [7.469, 4.111, 20.838], [9.107, 5.505, 18.908], [5.66, 9.263, 17.317], [1.389, 8.628, 15.662], [7.47, 7.892, 22.217], [0.474, 6.645, 20.636], [3.969, 4.117, 20.848], [5.72, 5.228, 21.122], [3.967, 7.895, 22.223], [0.859, 0.386, 16.931], [5.72, -0.016, 21.13], [0.469, 4.116, 20.848], [9.219, 1.346, 22.61], [4.016, 8.11, 16.835], [2.218, 1.351, 22.618], [3.969, 2.647, 22.241], [5.719, 1.348, 22.608], [0.379, 6.74, 18.559], [7.516, 6.982, 18.561], [2.232, 5.444, 19.025], [2.219, 9.043, 22.654], [2.219, 3.796, 22.661], [3.886, 5.453, 17.047], [2.287, 2.719, 18.742], [9.216, 3.791, 22.659], [0.472, 9.37, 20.838], [3.962, 1.398, 20.655], [5.868, 5.483, 18.817], [2.218, 6.601, 22.601], [0.77, 5.771, 16.883], [7.468, 1.393, 20.652], [7.077, 7.876, 16.843], [9.218, 0.752, 18.922], [5.724, 2.68, 18.703], [5.647, 8.022, 18.92], [5.569, 4.18, 17.242], [9.252, 2.859, 14.679], [3.957, 6.646, 20.637], [2.327, 9.427, 17.151], [0.471, 7.893, 22.222], [5.721, 9.039, 22.649], [2.219, -0.011, 21.135], [7.469, 9.366, 20.831], [9.232, 0.331, 15.142], [9.348, 7.958, 18.215], [3.967, 9.37, 20.838], [3.986, 1.569, 18.466], [0.469, 2.646, 22.242], [2.164, 4.165, 17.234], [9.22, 6.596, 22.59], [0.636, 1.49, 18.579], [9.219, 5.227, 21.122], [2.219, 5.233, 21.126], [3.904, 6.838, 18.511], [5.728, 0.138, 18.967], [5.722, 3.793, 22.66], [7.02, 0.236, 16.718], [3.961, 2.906, 16.85], [5.717, 6.599, 22.588], [0.471, 1.398, 20.655], [7.469, 2.644, 22.238], [2.246, 0.183, 19.014], [1.585, 1.651, 14.161], [9.218, 9.036, 22.648], [2.195, 4.155, 15.237], [7.656, 1.553, 15.167], [9.221, -0.017, 21.131], [3.994, 0.151, 16.983], [7.467, 6.64, 20.634], [0.195, 1.629, 15.442], [6.182, 5.23, 14.116], [6.944, 9.131, 9.56], [7.527, 1.038, 13.0], [8.639, 7.175, 11.998], [9.231, 8.561, 15.685], [5.698, 1.741, 14.487], [2.236, 0.352, 13.111], [2.079, 7.957, 18.526], [7.647, 2.705, 16.922], [0.31, 2.932, 17.117], [9.107, 4.663, 16.213], [2.394, 6.623, 15.028], [3.443, 2.5, 14.978], [1.101, 3.933, 13.209]]}, "run_times": ["melt and quench of 2 cells with the learned potential PET-MAD, 64 runs (158 atoms): 2,682 to 5,552 s each on 4 vCPUs (AMD EPYC, Intel Xeon).", "r²SCAN relaxation, 128 runs (158 atoms): 75 to 1,528 s each on 16 vCPUs (AMD EPYC, Intel Xeon).", "HSE06 single point, 4 runs (158 atoms): 374 to 922 s each on 16 vCPUs (AMD EPYC, Intel Xeon)."]}